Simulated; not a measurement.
{"material": "amorphous Sc₀.₉P₀.₁O₁.₆ on GaN", "family": "amorphous insulators on GaN and silicon carbide", "design": {"channel": "GaN", "host": "Sc", "guest": "P", "share": 0.1, "nitrogen": 0}, "what": "one periodic stack of amorphous Sc₀.₉P₀.₁O₁.₆ and GaN(0001), with two interfaces", "formula": "Ga120Sc38H18N120O76P4", "method": "Quenched from the melt with the learned potential PET-MAD, and partly relaxed in r²SCAN with the channel's inner planes held. The barriers use this stack's line-up, HSE06 edges for the channel, and dielectric-dependent PBE0 edges for the vibrating glass. The channel is two mirrored halves, whose backs are capped with hydrogen and face each other across a gap.", "check_against_measurements": {"summary": "Barriers for holes were compared with 18 photoemission values from three groups, mostly of simple oxides on GaN. A change of insulator within one group's values was 0.63 eV off, against 1.03 eV for predicting no change, but among the metal oxides alone it was hardly better than predicting no change. Barriers for electrons failed the same check (1.6 eV off, no better than no change), and oxynitrides, the interface's own dipole and the other properties are unchecked.", "properties": {"barrier for holes": {"bar": "missed, with an error in a change of 0.63 eV, where 0.5 was allowed and predicting no change gives 1.03", "least_change_taken_as_resolved": "0.65 eV"}}, "failed": {"barrier for electrons": "an error in a change of 1.63 eV, against a bar of 0.50 and 1.60 for predicting no change"}}, "known_limit": "Against 12 measured cases on GaN and SiC, ten of this method's conduction edges were within about 0.8 eV, as often high as low. MgO's was about 3 eV too low, and that of an oxide of Al and Ti 1.5 eV too high. So a change in the barrier for electrons between insulators was no better than predicting none.", "caveats": ["By our own rule, a cell is partly crystallised if its cations' strongest Bragg peak is over half a perfect crystal's. Glassy ones have 0.15 to 0.4 of it, and some lie between.", "The hybrid's gaps of these glasses can miss those of real films by about 2 eV either way. Silica's is 9.9 eV against a measured 8.9 (Afanas'ev and Stesmans, 2000), and MgO's barriers on GaN are 2.3 eV for holes and 0.1 for electrons, against a measured 1.2 and 2.8 (Supardan and colleagues, 2019)."], "quench_ps": 13.8, "partly_crystallised": false, "strongest_bragg_peak_of_the_cations": 0.27, "barriers_ev": {"electrons": 1.858, "holes": 1.344}, "r2scan_gap_at_one_k_point_ev": 2.351, "largest_force_left_ev_angstrom": 0.047, "structure_from_learned_potential": {"lattice_angstrom": [[9.567, 5.524, 0.0], [-9.567, 5.524, 0.0], [0.0, 0.0, 47.224]], "sites_fractional": [["Ga", 0.0024, 0.4992, 0.5928], ["Ga", 0.1681, 0.8247, 0.5926], ["Ga", 0.0043, 0.9986, 0.5941], ["Ga", 0.1715, 0.3336, 0.5919], ["Ga", 0.3371, 0.6661, 0.5938], ["Ga", 0.3302, 0.1585, 0.5928], ["Ga", 0.5046, 0.5011, 0.5946], ["Ga", 0.67, 0.8341, 0.5969], ["Ga", 0.5019, 0.9992, 0.5934], ["Ga", 0.6674, 0.3349, 0.5929], ["Ga", 0.8359, 0.6615, 0.5964], ["Ga", 0.8357, 0.1675, 0.5937], ["N", 0.1704, 0.6609, 0.5787], ["N", 0.3335, 0.9957, 0.58], ["N", 0.1673, 0.1636, 0.5798], ["N", 0.3393, 0.5009, 0.5802], ["N", 0.506, 0.8347, 0.5806], ["N", 0.4961, 0.3296, 0.5809], ["N", 0.6718, 0.6679, 0.582], ["N", 0.837, 0.9996, 0.582], ["N", 0.6688, 0.1669, 0.5805], ["N", 0.8348, 0.4984, 0.5797], ["N", 0.0009, 0.8303, 0.5816], ["N", 0.002, 0.3307, 0.58], ["Ga", 0.1674, 0.6656, 0.5384], ["Ga", 0.3335, 0.9993, 0.5388], ["Ga", 0.1664, 0.1659, 0.5386], ["Ga", 0.3347, 0.5009, 0.539], ["Ga", 0.5012, 0.8334, 0.5394], ["Ga", 0.4993, 0.3332, 0.5392], ["Ga", 0.6678, 0.6674, 0.5401], ["Ga", 0.8334, 0.9994, 0.5398], ["Ga", 0.667, 0.1667, 0.5391], ["Ga", 0.8337, 0.5005, 0.5389], ["Ga", 0.9995, 0.8323, 0.5397], ["Ga", 1.0, 0.3331, 0.5388], ["N", 0.0, 0.5, 0.5256], ["N", 0.1667, 0.8333, 0.5256], ["N", 0.0, 0.0, 0.5256], ["N", 0.1667, 0.3333, 0.5256], ["N", 0.3333, 0.6667, 0.5256], ["N", 0.3333, 0.1667, 0.5256], ["N", 0.5, 0.5, 0.5256], ["N", 0.6667, 0.8333, 0.5256], ["N", 0.5, 0.0, 0.5256], ["N", 0.6667, 0.3333, 0.5256], ["N", 0.8333, 0.6667, 0.5256], ["N", 0.8333, 0.1667, 0.5256], ["Ga", 0.0, 0.5, 0.4841], ["Ga", 0.1667, 0.8333, 0.4841], ["Ga", 0.0, 0.0, 0.4841], ["Ga", 0.1667, 0.3333, 0.4841], ["Ga", 0.3333, 0.6667, 0.4841], ["Ga", 0.3333, 0.1667, 0.4841], ["Ga", 0.5, 0.5, 0.4841], ["Ga", 0.6667, 0.8333, 0.4841], ["Ga", 0.5, 0.0, 0.4841], ["Ga", 0.6667, 0.3333, 0.4841], ["Ga", 0.8333, 0.6667, 0.4841], ["Ga", 0.8333, 0.1667, 0.4841], ["N", 0.1667, 0.6667, 0.4706], ["N", 0.3333, 1.0, 0.4706], ["N", 0.1667, 0.1667, 0.4706], ["N", 0.3333, 0.5, 0.4706], ["N", 0.5, 0.8333, 0.4706], ["N", 0.5, 0.3333, 0.4706], ["N", 0.6667, 0.6667, 0.4706], ["N", 0.8333, 1.0, 0.4706], ["N", 0.6667, 0.1667, 0.4706], ["N", 0.8333, 0.5, 0.4706], ["N", 0.0, 0.8333, 0.4706], ["N", 1.0, 0.3333, 0.4706], ["Ga", 0.1667, 0.6667, 0.4291], ["Ga", 0.3333, 1.0, 0.4291], ["Ga", 0.1667, 0.1667, 0.4291], ["Ga", 0.3333, 0.5, 0.4291], ["Ga", 0.5, 0.8333, 0.4291], ["Ga", 0.5, 0.3333, 0.4291], ["Ga", 0.6667, 0.6667, 0.4291], ["Ga", 0.8333, 1.0, 0.4291], ["Ga", 0.6667, 0.1667, 0.4291], ["Ga", 0.8333, 0.5, 0.4291], ["Ga", 0.0, 0.8333, 0.4291], ["Ga", 1.0, 0.3333, 0.4291], ["N", 0.0, 0.5, 0.4156], ["N", 0.1667, 0.8333, 0.4156], ["N", 0.0, 0.0, 0.4156], ["N", 0.1667, 0.3333, 0.4156], ["N", 0.3333, 0.6667, 0.4156], ["N", 0.3333, 0.1667, 0.4156], ["N", 0.5, 0.5, 0.4156], ["N", 0.6667, 0.8333, 0.4156], ["N", 0.5, 0.0, 0.4156], ["N", 0.6667, 0.3333, 0.4156], ["N", 0.8333, 0.6667, 0.4156], ["N", 0.8333, 0.1667, 0.4156], ["Ga", 0.0, 0.5, 0.3742], ["Ga", 0.1667, 0.8333, 0.3742], ["Ga", 0.0, 0.0, 0.3742], ["Ga", 0.1667, 0.3333, 0.3742], ["Ga", 0.3333, 0.6667, 0.3742], ["Ga", 0.3333, 0.1667, 0.3742], ["Ga", 0.5, 0.5, 0.3742], ["Ga", 0.6667, 0.8333, 0.3742], ["Ga", 0.5, 0.0, 0.3742], ["Ga", 0.6667, 0.3333, 0.3742], ["Ga", 0.8333, 0.6667, 0.3742], ["Ga", 0.8333, 0.1667, 0.3742], ["N", 0.1667, 0.6667, 0.3606], ["N", 0.3333, 1.0, 0.3606], ["N", 0.1667, 0.1667, 0.3606], ["N", 0.3333, 0.5, 0.3606], ["N", 0.5, 0.8333, 0.3606], ["N", 0.5, 0.3333, 0.3606], ["N", 0.6667, 0.6667, 0.3606], ["N", 0.8333, 1.0, 0.3606], ["N", 0.6667, 0.1667, 0.3606], ["N", 0.8333, 0.5, 0.3606], ["N", 0.0, 0.8333, 0.3606], ["N", 1.0, 0.3333, 0.3606], ["H", 0.3333, 1.0, 0.339], ["H", 0.1667, 0.1667, 0.339], ["H", 0.3333, 0.5, 0.339], ["H", 0.5, 0.8333, 0.339], ["H", 0.6667, 0.6667, 0.339], ["H", 0.6667, 0.1667, 0.339], ["H", 0.8333, 0.5, 0.339], ["H", 0.0, 0.8333, 0.339], ["H", 1.0, 0.3333, 0.339], ["Ga", 0.997, 0.4963, 0.9986], ["Ga", 0.1767, 0.8308, 0.9963], ["Ga", 0.9952, 0.9968, 0.9988], ["Ga", 0.1615, 0.3285, 0.9995], ["Ga", 0.3235, 0.6557, 0.003], ["Ga", 0.3301, 0.1628, 0.9998], ["Ga", 0.4936, 0.4942, 0.9991], ["Ga", 0.6585, 0.8306, 0.0008], ["Ga", 0.4998, 0.0031, 0.9996], ["Ga", 0.6633, 0.3328, 0.999], ["Ga", 0.8326, 0.6654, 0.0064], ["Ga", 0.8315, 0.1648, 0.0002], ["N", 0.1591, 0.6622, 0.014], ["N", 0.3329, 0.9997, 0.0136], ["N", 0.1622, 0.1613, 0.013], ["N", 0.3291, 0.4914, 0.0148], ["N", 0.4923, 0.8307, 0.0139], ["N", 0.4966, 0.3302, 0.0135], ["N", 0.6629, 0.6637, 0.0129], ["N", 0.8293, 0.9954, 0.0137], ["N", 0.6668, 0.1682, 0.0135], ["N", 0.8297, 0.4974, 0.0136], ["N", 0.0042, 0.8323, 0.0113], ["N", 0.9972, 0.3302, 0.0138], ["Ga", 0.165, 0.6664, 0.0548], ["Ga", 0.3335, 0.0001, 0.0546], ["Ga", 0.1666, 0.1666, 0.0545], ["Ga", 0.3326, 0.4981, 0.0554], ["Ga", 0.4989, 0.8338, 0.0551], ["Ga", 0.4996, 0.3326, 0.0546], ["Ga", 0.6644, 0.666, 0.0554], ["Ga", 0.8334, 0.0001, 0.0548], ["Ga", 0.6667, 0.1668, 0.0547], ["Ga", 0.8331, 0.4976, 0.0554], ["Ga", 0.0034, 0.8355, 0.0546], ["Ga", 0.0002, 0.3331, 0.0548], ["N", 0.0, 0.5, 0.0685], ["N", 0.1667, 0.8333, 0.0685], ["N", 0.0, 0.0, 0.0685], ["N", 0.1667, 0.3333, 0.0685], ["N", 0.3333, 0.6667, 0.0685], ["N", 0.3333, 0.1667, 0.0685], ["N", 0.5, 0.5, 0.0685], ["N", 0.6667, 0.8333, 0.0685], ["N", 0.5, 0.0, 0.0685], ["N", 0.6667, 0.3333, 0.0685], ["N", 0.8333, 0.6667, 0.0685], ["N", 0.8333, 0.1667, 0.0685], ["Ga", 0.0, 0.5, 0.11], ["Ga", 0.1667, 0.8333, 0.11], ["Ga", 0.0, 0.0, 0.11], ["Ga", 0.1667, 0.3333, 0.11], ["Ga", 0.3333, 0.6667, 0.11], ["Ga", 0.3333, 0.1667, 0.11], ["Ga", 0.5, 0.5, 0.11], ["Ga", 0.6667, 0.8333, 0.11], ["Ga", 0.5, 0.0, 0.11], ["Ga", 0.6667, 0.3333, 0.11], ["Ga", 0.8333, 0.6667, 0.11], ["Ga", 0.8333, 0.1667, 0.11], ["N", 0.1667, 0.6667, 0.1235], ["N", 0.3333, 1.0, 0.1235], ["N", 0.1667, 0.1667, 0.1235], ["N", 0.3333, 0.5, 0.1235], ["N", 0.5, 0.8333, 0.1235], ["N", 0.5, 0.3333, 0.1235], ["N", 0.6667, 0.6667, 0.1235], ["N", 0.8333, 1.0, 0.1235], ["N", 0.6667, 0.1667, 0.1235], ["N", 0.8333, 0.5, 0.1235], ["N", 0.0, 0.8333, 0.1235], ["N", 1.0, 0.3333, 0.1235], ["Ga", 0.1667, 0.6667, 0.165], ["Ga", 0.3333, 1.0, 0.165], ["Ga", 0.1667, 0.1667, 0.165], ["Ga", 0.3333, 0.5, 0.165], ["Ga", 0.5, 0.8333, 0.165], ["Ga", 0.5, 0.3333, 0.165], ["Ga", 0.6667, 0.6667, 0.165], ["Ga", 0.8333, 1.0, 0.165], ["Ga", 0.6667, 0.1667, 0.165], ["Ga", 0.8333, 0.5, 0.165], ["Ga", 0.0, 0.8333, 0.165], ["Ga", 1.0, 0.3333, 0.165], ["N", 0.0, 0.5, 0.1785], ["N", 0.1667, 0.8333, 0.1785], ["N", 0.0, 0.0, 0.1785], ["N", 0.1667, 0.3333, 0.1785], ["N", 0.3333, 0.6667, 0.1785], ["N", 0.3333, 0.1667, 0.1785], ["N", 0.5, 0.5, 0.1785], ["N", 0.6667, 0.8333, 0.1785], ["N", 0.5, 0.0, 0.1785], ["N", 0.6667, 0.3333, 0.1785], ["N", 0.8333, 0.6667, 0.1785], ["N", 0.8333, 0.1667, 0.1785], ["Ga", 0.0, 0.5, 0.22], ["Ga", 0.1667, 0.8333, 0.22], ["Ga", 0.0, 0.0, 0.22], ["Ga", 0.1667, 0.3333, 0.22], ["Ga", 0.3333, 0.6667, 0.22], ["Ga", 0.3333, 0.1667, 0.22], ["Ga", 0.5, 0.5, 0.22], ["Ga", 0.6667, 0.8333, 0.22], ["Ga", 0.5, 0.0, 0.22], ["Ga", 0.6667, 0.3333, 0.22], ["Ga", 0.8333, 0.6667, 0.22], ["Ga", 0.8333, 0.1667, 0.22], ["N", 0.1667, 0.6667, 0.2335], ["N", 0.3333, 1.0, 0.2335], ["N", 0.1667, 0.1667, 0.2335], ["N", 0.3333, 0.5, 0.2335], ["N", 0.5, 0.8333, 0.2335], ["N", 0.5, 0.3333, 0.2335], ["N", 0.6667, 0.6667, 0.2335], ["N", 0.8333, 1.0, 0.2335], ["N", 0.6667, 0.1667, 0.2335], ["N", 0.8333, 0.5, 0.2335], ["N", 0.0, 0.8333, 0.2335], ["N", 1.0, 0.3333, 0.2335], ["H", 0.3333, 1.0, 0.2551], ["H", 0.1667, 0.1667, 0.2551], ["H", 0.3333, 0.5, 0.2551], ["H", 0.5, 0.8333, 0.2551], ["H", 0.6667, 0.6667, 0.2551], ["H", 0.6667, 0.1667, 0.2551], ["H", 0.8333, 0.5, 0.2551], ["H", 0.0, 0.8333, 0.2551], ["H", 1.0, 0.3333, 0.2551], ["Sc", 0.2279, 0.8761, 0.7152], ["O", 0.102, 0.2905, 0.7974], ["Sc", 0.8853, 0.8512, 0.8287], ["Sc", 0.9919, 0.5768, 0.7677], ["O", 0.2472, 0.4734, 0.842], ["O", 0.8827, 0.6621, 0.6887], ["Sc", 0.3496, 0.8359, 0.6536], ["Sc", 0.854, 0.1189, 0.8822], ["Sc", 0.1511, 0.1466, 0.9369], ["O", 0.4779, 0.6941, 0.847], ["O", 0.5919, 0.1974, 0.7862], ["O", 0.9775, 0.9968, 0.9595], ["O", 0.3703, 0.688, 0.6322], ["O", 0.2916, 0.1301, 0.6331], ["Sc", 0.6814, 0.4879, 0.66], ["O", 0.6406, 0.8365, 0.9621], ["Sc", 0.7781, 0.8739, 0.7574], ["O", 0.6977, 0.2084, 0.7387], ["O", 0.4987, 0.0128, 0.6327], ["O", 0.1472, 0.3153, 0.9601], ["O", 0.1744, 0.7879, 0.6299], ["O", 0.0078, 0.4936, 0.6314], ["O", 0.0956, 0.6802, 0.7347], ["O", 0.6154, 0.7389, 0.7827], ["O", 0.4587, 0.6727, 0.9161], ["O", 0.3461, 0.645, 0.8016], ["Sc", 0.0353, 0.2625, 0.7578], ["O", 0.3374, 0.5723, 0.7373], ["Sc", 0.9914, 0.3466, 0.9369], ["O", 0.1457, 0.9248, 0.6698], ["O", 0.1873, 0.1617, 0.6751], ["Sc", 0.4611, 0.2733, 0.7804], ["O", 0.7399, 0.6608, 0.8304], ["Sc", 0.3274, 0.9905, 0.93], ["O", 0.6834, 0.8473, 0.6362], ["Sc", 0.2505, 0.28, 0.8187], ["Sc", 0.4399, 0.8065, 0.9463], ["O", 0.6193, 0.877, 0.7393], ["Sc", 0.4447, 0.7414, 0.7607], ["O", 0.9802, 0.2817, 0.8576], ["Sc", 0.5658, 0.615, 0.815], ["O", 0.9312, 0.9248, 0.7886], ["O", 0.8396, 0.2431, 0.7849], ["P", 0.1602, 0.0472, 0.653], ["O", 0.4008, 0.8774, 0.9089], ["P", 0.7299, 0.2692, 0.7697], ["O", 0.3707, 0.8549, 0.7392], ["O", 0.7154, 0.3329, 0.6852], ["O", 0.9701, 0.4707, 0.9613], ["P", 0.8084, 0.7407, 0.6986], ["O", 0.3162, 0.6294, 0.965], ["O", 0.3329, 0.4903, 0.681], ["Sc", 0.1145, 0.9592, 0.775], ["P", 0.3281, 0.6313, 0.8337], ["Sc", 0.5059, 0.8076, 0.8877], ["O", 0.2074, 0.2012, 0.8565], ["Sc", 0.1672, 0.5712, 0.7136], ["O", 0.6613, 0.6578, 0.6846], ["Sc", 0.0336, 0.3482, 0.6521], ["O", 0.3193, 0.1554, 0.9598], ["O", 0.8943, 0.9789, 0.8588], ["O", 0.0119, 0.4558, 0.6847], ["O", 0.4859, 0.3615, 0.6845], ["O", 0.5151, 0.5054, 0.6346], ["Sc", 0.0865, 0.0184, 0.8748], ["Sc", 0.8145, 0.0137, 0.6624], ["Sc", 0.6611, 0.1862, 0.9366], ["O", 0.9681, 0.1929, 0.6837], ["O", 0.021, 0.1475, 0.9048], ["Sc", 0.4753, 0.3184, 0.9374], ["O", 0.8245, 0.1548, 0.9606], ["Sc", 0.5103, 0.6797, 0.6592], ["O", 0.4502, 0.4083, 0.8066], ["O", 0.8774, 0.8976, 0.6891], ["O", 0.6961, 0.9498, 0.9036], ["Sc", 0.8608, 0.285, 0.7056], ["O", 0.9172, 0.0755, 0.7413], ["O", 0.7063, 0.0864, 0.685], ["O", 0.4854, 0.8164, 0.6811], ["O", 0.0564, 0.8588, 0.8465], ["O", 0.8426, 0.6307, 0.6346], ["O", 0.1823, 0.2748, 0.7304], ["Sc", 0.0244, 0.6545, 0.6571], ["O", 0.4706, 0.3303, 0.7413], ["Sc", 0.3237, 0.4932, 0.9371], ["O", 0.1714, 0.0066, 0.9108], ["Sc", 0.1696, 0.3381, 0.8817], ["O", 0.476, 0.4753, 0.9606], ["Sc", 0.0999, 0.7232, 0.8277], ["O", 0.2665, 0.1379, 0.7926], ["O", 0.8345, 0.1779, 0.634], ["Sc", 0.6536, 0.1775, 0.6524], ["O", 0.7819, 0.4273, 0.7677], ["O", 0.5177, 0.013, 0.9601], ["O", 0.5006, 0.1768, 0.9159], ["O", 0.091, 0.777, 0.7887], ["O", 0.6452, 0.3293, 0.9603], ["Sc", 0.3715, 0.4261, 0.7194], ["Sc", 0.9859, 0.345, 0.8196], ["O", 0.8, 0.7402, 0.731], ["Sc", 0.5427, 0.9553, 0.7123], ["O", 0.1824, 0.3367, 0.6307], ["Sc", 0.0551, 0.0889, 0.7114], ["O", 0.4291, 0.0522, 0.6987], ["O", 0.0046, 0.4089, 0.7402], ["O", 0.0257, 0.0105, 0.6351], ["O", 0.2386, 0.8451, 0.9602], ["O", 0.2633, 0.7142, 0.8459], ["O", 0.1341, 0.9778, 0.7332], ["O", 0.2028, 0.7293, 0.6843], ["O", 0.65, 0.3333, 0.6316], ["Sc", 0.8007, 0.9795, 0.9419], ["O", 0.3139, 0.3259, 0.9141], ["Sc", 0.5382, 0.2519, 0.7099], ["Sc", 0.3423, 0.3521, 0.6558], ["O", 0.8233, 0.2453, 0.9096], ["O", 0.157, 0.4549, 0.9107], ["O", 0.0138, 0.5306, 0.8104]]}, "structure_after_r2scan": {"lattice_angstrom": [[9.567, 5.524, 0.0], [-9.567, 5.524, 0.0], [0.0, 0.0, 47.224]], "sites_fractional": [["Ga", 0.0024, 0.5021, 0.5927], ["Ga", 0.1677, 0.8273, 0.5929], ["Ga", 0.0046, 0.0014, 0.5943], ["Ga", 0.1715, 0.3364, 0.5921], ["Ga", 0.3373, 0.6692, 0.5941], ["Ga", 0.3303, 0.1616, 0.5931], ["Ga", 0.5046, 0.5041, 0.5949], ["Ga", 0.6704, 0.8371, 0.597], ["Ga", 0.5018, 0.0018, 0.5936], ["Ga", 0.6671, 0.3375, 0.5931], ["Ga", 0.836, 0.6638, 0.5966], ["Ga", 0.8355, 0.1704, 0.5939], ["N", 0.1707, 0.6641, 0.5789], ["N", 0.3334, 0.9984, 0.5802], ["N", 0.1675, 0.1664, 0.5799], ["N", 0.3395, 0.5039, 0.5803], ["N", 0.5063, 0.8375, 0.5807], ["N", 0.496, 0.3324, 0.581], ["N", 0.672, 0.6707, 0.5821], ["N", 0.8376, 0.0026, 0.5821], ["N", 0.6687, 0.1696, 0.5806], ["N", 0.8345, 0.5007, 0.5798], ["N", 0.0008, 0.8329, 0.5816], ["N", 0.002, 0.3334, 0.5801], ["Ga", 0.1676, 0.6661, 0.5385], ["Ga", 0.3334, 0.9996, 0.539], ["Ga", 0.1665, 0.1663, 0.5388], ["Ga", 0.3348, 0.5013, 0.5392], ["Ga", 0.5013, 0.8338, 0.5396], ["Ga", 0.4992, 0.3336, 0.5393], ["Ga", 0.6679, 0.6678, 0.5403], ["Ga", 0.8334, 0.9998, 0.5399], ["Ga", 0.6669, 0.1671, 0.5392], ["Ga", 0.8336, 0.5007, 0.539], ["Ga", 0.9994, 0.8326, 0.5398], ["Ga", 1.0, 0.3334, 0.5389], ["N", 0.0, 0.5, 0.5256], ["N", 0.1667, 0.8333, 0.5256], ["N", 0.0, 0.0, 0.5256], ["N", 0.1667, 0.3333, 0.5256], ["N", 0.3333, 0.6667, 0.5256], ["N", 0.3333, 0.1667, 0.5256], ["N", 0.5, 0.5, 0.5256], ["N", 0.6667, 0.8333, 0.5256], ["N", 0.5, 0.0, 0.5256], ["N", 0.6667, 0.3333, 0.5256], ["N", 0.8333, 0.6667, 0.5256], ["N", 0.8333, 0.1667, 0.5256], ["Ga", 0.0, 0.5, 0.4841], ["Ga", 0.1667, 0.8333, 0.4841], ["Ga", 0.0, 0.0, 0.4841], ["Ga", 0.1667, 0.3333, 0.4841], ["Ga", 0.3333, 0.6667, 0.4841], ["Ga", 0.3333, 0.1667, 0.4841], ["Ga", 0.5, 0.5, 0.4841], ["Ga", 0.6667, 0.8333, 0.4841], ["Ga", 0.5, 0.0, 0.4841], ["Ga", 0.6667, 0.3333, 0.4841], ["Ga", 0.8333, 0.6667, 0.4841], ["Ga", 0.8333, 0.1667, 0.4841], ["N", 0.1667, 0.6667, 0.4706], ["N", 0.3333, 1.0, 0.4706], ["N", 0.1667, 0.1667, 0.4706], ["N", 0.3333, 0.5, 0.4706], ["N", 0.5, 0.8333, 0.4706], ["N", 0.5, 0.3333, 0.4706], ["N", 0.6667, 0.6667, 0.4706], ["N", 0.8333, 1.0, 0.4706], ["N", 0.6667, 0.1667, 0.4706], ["N", 0.8333, 0.5, 0.4706], ["N", 0.0, 0.8333, 0.4706], ["N", 1.0, 0.3333, 0.4706], ["Ga", 0.1667, 0.6667, 0.4291], ["Ga", 0.3333, 1.0, 0.4291], ["Ga", 0.1667, 0.1667, 0.4291], ["Ga", 0.3333, 0.5, 0.4291], ["Ga", 0.5, 0.8333, 0.4291], ["Ga", 0.5, 0.3333, 0.4291], ["Ga", 0.6667, 0.6667, 0.4291], ["Ga", 0.8333, 1.0, 0.4291], ["Ga", 0.6667, 0.1667, 0.4291], ["Ga", 0.8333, 0.5, 0.4291], ["Ga", 0.0, 0.8333, 0.4291], ["Ga", 1.0, 0.3333, 0.4291], ["N", 0.0, 0.5, 0.4156], ["N", 0.1667, 0.8333, 0.4156], ["N", 0.0, 0.0, 0.4156], ["N", 0.1667, 0.3333, 0.4156], ["N", 0.3333, 0.6667, 0.4156], ["N", 0.3333, 0.1667, 0.4156], ["N", 0.5, 0.5, 0.4156], ["N", 0.6667, 0.8333, 0.4156], ["N", 0.5, 0.0, 0.4156], ["N", 0.6667, 0.3333, 0.4156], ["N", 0.8333, 0.6667, 0.4156], ["N", 0.8333, 0.1667, 0.4156], ["Ga", 0.0, 0.5, 0.3742], ["Ga", 0.1667, 0.8333, 0.3742], ["Ga", 0.0, 0.0, 0.3742], ["Ga", 0.1667, 0.3333, 0.3742], ["Ga", 0.3333, 0.6667, 0.3742], ["Ga", 0.3333, 0.1667, 0.3742], ["Ga", 0.5, 0.5, 0.3742], ["Ga", 0.6667, 0.8333, 0.3742], ["Ga", 0.5, 0.0, 0.3742], ["Ga", 0.6667, 0.3333, 0.3742], ["Ga", 0.8333, 0.6667, 0.3742], ["Ga", 0.8333, 0.1667, 0.3742], ["N", 0.1667, 0.6667, 0.3606], ["N", 0.3333, 1.0, 0.3606], ["N", 0.1667, 0.1667, 0.3606], ["N", 0.3333, 0.5, 0.3606], ["N", 0.5, 0.8333, 0.3606], ["N", 0.5, 0.3333, 0.3606], ["N", 0.6667, 0.6667, 0.3606], ["N", 0.8333, 1.0, 0.3606], ["N", 0.6667, 0.1667, 0.3606], ["N", 0.8333, 0.5, 0.3606], ["N", 0.0, 0.8333, 0.3606], ["N", 1.0, 0.3333, 0.3606], ["H", 0.3333, 1.0, 0.339], ["H", 0.1667, 0.1667, 0.339], ["H", 0.3333, 0.5, 0.339], ["H", 0.5, 0.8333, 0.339], ["H", 0.6667, 0.6667, 0.339], ["H", 0.6667, 0.1667, 0.339], ["H", 0.8333, 0.5, 0.339], ["H", 0.0, 0.8333, 0.339], ["H", 1.0, 0.3333, 0.339], ["Ga", 0.9981, 0.4996, 0.9989], ["Ga", 0.1707, 0.8334, 0.9971], ["Ga", 0.9972, 0.9999, 0.9996], ["Ga", 0.1621, 0.3314, 0.9994], ["Ga", 0.3271, 0.6618, 0.0018], ["Ga", 0.3307, 0.1643, 0.9996], ["Ga", 0.4934, 0.4954, 0.9987], ["Ga", 0.6635, 0.8338, 0.0011], ["Ga", 0.4985, 0.0022, 0.9997], ["Ga", 0.6629, 0.3334, 0.9987], ["Ga", 0.8321, 0.6661, 0.0064], ["Ga", 0.8317, 0.1671, 0.0003], ["N", 0.1621, 0.6659, 0.0136], ["N", 0.3328, 0.0008, 0.0136], ["N", 0.1642, 0.165, 0.0131], ["N", 0.3297, 0.4957, 0.0141], ["N", 0.4965, 0.8333, 0.0138], ["N", 0.497, 0.332, 0.0134], ["N", 0.6625, 0.6643, 0.0129], ["N", 0.8315, 0.9994, 0.014], ["N", 0.6659, 0.1685, 0.0133], ["N", 0.8295, 0.4981, 0.0136], ["N", 0.001, 0.8339, 0.0125], ["N", 0.9976, 0.3324, 0.0138], ["Ga", 0.1657, 0.6668, 0.0546], ["Ga", 0.3336, 0.0004, 0.0545], ["Ga", 0.167, 0.1672, 0.0545], ["Ga", 0.3325, 0.4988, 0.0549], ["Ga", 0.4991, 0.8339, 0.0549], ["Ga", 0.4994, 0.3328, 0.0544], ["Ga", 0.6642, 0.6659, 0.0553], ["Ga", 0.8336, 0.0007, 0.055], ["Ga", 0.6664, 0.1668, 0.0545], ["Ga", 0.8329, 0.4976, 0.0553], ["Ga", 0.0027, 0.8355, 0.0549], ["Ga", 0.0002, 0.3332, 0.0547], ["N", 0.0, 0.5, 0.0685], ["N", 0.1667, 0.8333, 0.0685], ["N", 0.0, 0.0, 0.0685], ["N", 0.1667, 0.3333, 0.0685], ["N", 0.3333, 0.6667, 0.0685], ["N", 0.3333, 0.1667, 0.0685], ["N", 0.5, 0.5, 0.0685], ["N", 0.6667, 0.8333, 0.0685], ["N", 0.5, 0.0, 0.0685], ["N", 0.6667, 0.3333, 0.0685], ["N", 0.8333, 0.6667, 0.0685], ["N", 0.8333, 0.1667, 0.0685], ["Ga", 0.0, 0.5, 0.11], ["Ga", 0.1667, 0.8333, 0.11], ["Ga", 0.0, 0.0, 0.11], ["Ga", 0.1667, 0.3333, 0.11], ["Ga", 0.3333, 0.6667, 0.11], ["Ga", 0.3333, 0.1667, 0.11], ["Ga", 0.5, 0.5, 0.11], ["Ga", 0.6667, 0.8333, 0.11], ["Ga", 0.5, 0.0, 0.11], ["Ga", 0.6667, 0.3333, 0.11], ["Ga", 0.8333, 0.6667, 0.11], ["Ga", 0.8333, 0.1667, 0.11], ["N", 0.1667, 0.6667, 0.1235], ["N", 0.3333, 1.0, 0.1235], ["N", 0.1667, 0.1667, 0.1235], ["N", 0.3333, 0.5, 0.1235], ["N", 0.5, 0.8333, 0.1235], ["N", 0.5, 0.3333, 0.1235], ["N", 0.6667, 0.6667, 0.1235], ["N", 0.8333, 1.0, 0.1235], ["N", 0.6667, 0.1667, 0.1235], ["N", 0.8333, 0.5, 0.1235], ["N", 0.0, 0.8333, 0.1235], ["N", 1.0, 0.3333, 0.1235], ["Ga", 0.1667, 0.6667, 0.165], ["Ga", 0.3333, 1.0, 0.165], ["Ga", 0.1667, 0.1667, 0.165], ["Ga", 0.3333, 0.5, 0.165], ["Ga", 0.5, 0.8333, 0.165], ["Ga", 0.5, 0.3333, 0.165], ["Ga", 0.6667, 0.6667, 0.165], ["Ga", 0.8333, 1.0, 0.165], ["Ga", 0.6667, 0.1667, 0.165], ["Ga", 0.8333, 0.5, 0.165], ["Ga", 0.0, 0.8333, 0.165], ["Ga", 1.0, 0.3333, 0.165], ["N", 0.0, 0.5, 0.1785], ["N", 0.1667, 0.8333, 0.1785], ["N", 0.0, 0.0, 0.1785], ["N", 0.1667, 0.3333, 0.1785], ["N", 0.3333, 0.6667, 0.1785], ["N", 0.3333, 0.1667, 0.1785], ["N", 0.5, 0.5, 0.1785], ["N", 0.6667, 0.8333, 0.1785], ["N", 0.5, 0.0, 0.1785], ["N", 0.6667, 0.3333, 0.1785], ["N", 0.8333, 0.6667, 0.1785], ["N", 0.8333, 0.1667, 0.1785], ["Ga", 0.0, 0.5, 0.22], ["Ga", 0.1667, 0.8333, 0.22], ["Ga", 0.0, 0.0, 0.22], ["Ga", 0.1667, 0.3333, 0.22], ["Ga", 0.3333, 0.6667, 0.22], ["Ga", 0.3333, 0.1667, 0.22], ["Ga", 0.5, 0.5, 0.22], ["Ga", 0.6667, 0.8333, 0.22], ["Ga", 0.5, 0.0, 0.22], ["Ga", 0.6667, 0.3333, 0.22], ["Ga", 0.8333, 0.6667, 0.22], ["Ga", 0.8333, 0.1667, 0.22], ["N", 0.1667, 0.6667, 0.2335], ["N", 0.3333, 1.0, 0.2335], ["N", 0.1667, 0.1667, 0.2335], ["N", 0.3333, 0.5, 0.2335], ["N", 0.5, 0.8333, 0.2335], ["N", 0.5, 0.3333, 0.2335], ["N", 0.6667, 0.6667, 0.2335], ["N", 0.8333, 1.0, 0.2335], ["N", 0.6667, 0.1667, 0.2335], ["N", 0.8333, 0.5, 0.2335], ["N", 0.0, 0.8333, 0.2335], ["N", 1.0, 0.3333, 0.2335], ["H", 0.3333, 1.0, 0.2551], ["H", 0.1667, 0.1667, 0.2551], ["H", 0.3333, 0.5, 0.2551], ["H", 0.5, 0.8333, 0.2551], ["H", 0.6667, 0.6667, 0.2551], ["H", 0.6667, 0.1667, 0.2551], ["H", 0.8333, 0.5, 0.2551], ["H", 0.0, 0.8333, 0.2551], ["H", 1.0, 0.3333, 0.2551], ["Sc", 0.2295, 0.885, 0.7154], ["O", 0.1003, 0.2947, 0.7979], ["Sc", 0.8764, 0.8622, 0.8288], ["Sc", 0.9946, 0.5842, 0.7675], ["O", 0.2354, 0.4795, 0.8417], ["O", 0.8841, 0.671, 0.6891], ["Sc", 0.3485, 0.8427, 0.6536], ["Sc", 0.8447, 0.1251, 0.8831], ["Sc", 0.1553, 0.1532, 0.937], ["O", 0.4691, 0.697, 0.8464], ["O", 0.5951, 0.2095, 0.7863], ["O", 0.9859, 0.0079, 0.9606], ["O", 0.3691, 0.6936, 0.6324], ["O", 0.2925, 0.1375, 0.6333], ["Sc", 0.6794, 0.4927, 0.6601], ["O", 0.6633, 0.8446, 0.9622], ["Sc", 0.7783, 0.8835, 0.7576], ["O", 0.699, 0.2174, 0.7387], ["O", 0.4994, 0.0178, 0.6327], ["O", 0.1498, 0.3252, 0.9601], ["O", 0.1721, 0.7935, 0.6303], ["O", 0.0071, 0.4989, 0.6312], ["O", 0.1046, 0.69, 0.7353], ["O", 0.6167, 0.759, 0.7843], ["O", 0.4685, 0.673, 0.9136], ["O", 0.339, 0.6488, 0.8008], ["Sc", 0.0357, 0.2703, 0.7581], ["O", 0.3394, 0.5827, 0.7373], ["Sc", 0.9901, 0.3531, 0.9372], ["O", 0.1489, 0.9355, 0.6704], ["O", 0.1863, 0.1708, 0.675], ["Sc", 0.4621, 0.2834, 0.7809], ["O", 0.735, 0.6701, 0.8306], ["Sc", 0.3164, 0.9802, 0.9306], ["O", 0.6837, 0.8541, 0.6363], ["Sc", 0.2475, 0.2819, 0.8188], ["Sc", 0.4785, 0.8169, 0.944], ["O", 0.6199, 0.8808, 0.7383], ["Sc", 0.4457, 0.7529, 0.7607], ["O", 0.9743, 0.2847, 0.8583], ["Sc", 0.5619, 0.6233, 0.8148], ["O", 0.9328, 0.9381, 0.7889], ["O", 0.8422, 0.2541, 0.7846], ["P", 0.1615, 0.0558, 0.6532], ["O", 0.3952, 0.8698, 0.9094], ["P", 0.7321, 0.2799, 0.7696], ["O", 0.3764, 0.8704, 0.7398], ["O", 0.7145, 0.3406, 0.6853], ["O", 0.9741, 0.4791, 0.9616], ["P", 0.8088, 0.7485, 0.699], ["O", 0.3365, 0.6516, 0.9636], ["O", 0.3313, 0.4983, 0.6814], ["Sc", 0.1137, 0.9663, 0.7755], ["P", 0.32, 0.6365, 0.8328], ["Sc", 0.5005, 0.8103, 0.8862], ["O", 0.1953, 0.2024, 0.8567], ["Sc", 0.1696, 0.5784, 0.7133], ["O", 0.6614, 0.6651, 0.6851], ["Sc", 0.0319, 0.3538, 0.6521], ["O", 0.3208, 0.1619, 0.9599], ["O", 0.8793, 0.9806, 0.8604], ["O", 0.0114, 0.4647, 0.6845], ["O", 0.4851, 0.3698, 0.6848], ["O", 0.5145, 0.5115, 0.6348], ["Sc", 0.0757, 0.0194, 0.8754], ["Sc", 0.8156, 0.021, 0.6626], ["Sc", 0.6543, 0.1793, 0.936], ["O", 0.9686, 0.2015, 0.6839], ["O", 0.0075, 0.1474, 0.907], ["Sc", 0.476, 0.3193, 0.9368], ["O", 0.8251, 0.1593, 0.9607], ["Sc", 0.5106, 0.688, 0.6595], ["O", 0.4466, 0.416, 0.8068], ["O", 0.8775, 0.9053, 0.6893], ["O", 0.6819, 0.962, 0.9068], ["Sc", 0.8623, 0.2934, 0.7056], ["O", 0.917, 0.085, 0.7409], ["O", 0.7081, 0.0944, 0.685], ["O", 0.4847, 0.8242, 0.6811], ["O", 0.0462, 0.866, 0.8462], ["O", 0.8415, 0.6345, 0.6348], ["O", 0.1837, 0.2832, 0.7307], ["Sc", 0.0228, 0.6571, 0.6575], ["O", 0.4713, 0.3397, 0.7417], ["Sc", 0.3256, 0.4993, 0.9365], ["O", 0.1695, 0.0138, 0.9103], ["Sc", 0.1639, 0.3426, 0.8817], ["O", 0.4762, 0.4771, 0.9603], ["Sc", 0.0896, 0.7281, 0.8279], ["O", 0.2682, 0.1444, 0.793], ["O", 0.8339, 0.1839, 0.6341], ["Sc", 0.6517, 0.1826, 0.6529], ["O", 0.7841, 0.4375, 0.767], ["O", 0.5067, 0.0042, 0.9603], ["O", 0.4944, 0.1721, 0.9161], ["O", 0.0872, 0.7824, 0.7889], ["O", 0.642, 0.3243, 0.9601], ["Sc", 0.373, 0.4355, 0.7198], ["Sc", 0.9887, 0.3541, 0.8203], ["O", 0.8007, 0.7486, 0.7313], ["Sc", 0.545, 0.9645, 0.7123], ["O", 0.1811, 0.3426, 0.6308], ["Sc", 0.0565, 0.0976, 0.7117], ["O", 0.432, 0.0616, 0.6983], ["O", 0.0072, 0.4174, 0.7398], ["O", 0.0268, 0.0172, 0.6352], ["O", 0.1988, 0.8531, 0.96], ["O", 0.2579, 0.7224, 0.8448], ["O", 0.1343, 0.9856, 0.7336], ["O", 0.2028, 0.7373, 0.6845], ["O", 0.6489, 0.3379, 0.6318], ["Sc", 0.8181, 0.9941, 0.9413], ["O", 0.3108, 0.3293, 0.9138], ["Sc", 0.5381, 0.2608, 0.7102], ["Sc", 0.3414, 0.3609, 0.6563], ["O", 0.8215, 0.2564, 0.9099], ["O", 0.1561, 0.4602, 0.9108], ["O", 0.0098, 0.5366, 0.8106]]}, "definitions": "The barrier for holes is the channel's valence edge less the insulator's, and that for electrons is the insulator's conduction edge less the channel's. By our own rule, the glass's valence edge passes over one filled level for every 20 anions, which in oxides usually puts it 0.2 to 0.7 eV under the highest, and with nitrogen can put it further. Its conduction edge passes over up to as many empty levels that are spread over fewer than ten atoms.", "run_times": ["r²SCAN and HSE06 on the channel's crystal (4 atoms): 11 s on 16 vCPUs (Intel Xeon).", "melt, quench and vibrations of the glass with PET-MAD, 6 runs (104 atoms): 1,807 to 1,919 s each on 4 vCPUs (AMD EPYC).", "r²SCAN relaxation of the glass in the DFT code, 6 runs (104 atoms): 83 to 301 s each on 16 vCPUs (AMD EPYC, Intel Xeon).", "levels of the glass in the DFT code, once with HSE06 and twice with dielectric-dependent PBE0, 6 runs (104 atoms): 237 to 452 s each on 16 vCPUs (AMD EPYC, Intel Xeon).", "melt and quench of the insulator on the channel with PET-MAD, 10 runs (286 atoms): 876 to 4,459 s each on 16 vCPUs (AMD EPYC, Intel Xeon).", "r²SCAN relaxation of the stack in the DFT code, 10 runs (376 atoms): 408 to 824 s each on 16 vCPUs (AMD EPYC, Intel Xeon)."]}